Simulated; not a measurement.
{"fragment": "SiF4", "formula": "SiF4", "face": "ZrSi₂(021)", "about": "Part of a network of reactions for the thermal atomic layer deposition of ZrSi2 on itself. The slab was cut from the crystal at rev-vdW-DF2's lattice (a = 3.698, b = 14.789, c = 3.674 Å), and is 8.9 Å thick, with its lowest 56% of atoms held and Si outermost. In rev-vdW-DF2 it had the lowest surface energy, by only 2.8%, of 36 endings of 9 low-index faces that aren't polar, each in its smallest cell, at chemical potentials midway between those of the film's equilibria with its two neighbouring solids. In rev-vdW-DF2's tests of this slab with Cl, CO and an adatom, a finer k-mesh than the energies' moved an energy of adsorption by up to 0.02 eV (1.3%), a wider cell (where the site was the same) by 0.03 eV (2.3%), and more held layers by 0.10 eV (7.1%), where the percentages are of those energies' mean size. By rev-vdW-DF2's static energies this ending would take up more Si even at the film's Si-poor limit, so a lone fragment here binds to a face that would probably be partly covered.", "method": "Plane-wave PAW DFT. rev-vdW-DF2 made the structures and vibrations, from starts that learned potentials proposed, and r²SCAN+rVV10, optB88-vdW and RPBE are single points on those structures. optB88-vdW is close kin to rev-vdW-DF2, so their agreement shows little, and RPBE has no dispersion, so it binds large fragments too weakly. A star marks what is adsorbed. Each fragment is alone in its cell on a clean face, where a film that grows is crowded and rough. Energies are electronic, with no zero-point energy unless they say so. The slab is Zr18Si36, with its lowest 30 atoms held, in a cell of 0.92 nm² by 27.5 Å, with a dipole correction. Its k-mesh is 2×2 shifted for structures and 3×3 for energies, which are extrapolated from a Gaussian smearing of 0.2 eV. Each energy had a search for lower electronic states. rev-vdW-DF2's also tested for a magnet, and the other methods have spin only where it found one. Free molecules and solids were relaxed in rev-vdW-DF2 too, in cells and meshes of their own, and each method has one cutoff for them and the slab. Atoms count as bonded within 1.22 times the sum of their covalent radii plus 0.1 Å, and hollows of different stacking aren't told apart. Wavenumbers are with the slab held still, so by the reduced mass the stretch of a bond to one of its atoms is too low, by up to about half where that atom is much the lighter.", "search": "The learned potential PET-MAD relaxed 112 starts, which were made by bringing the free molecule down onto the face, so a form that lies behind a barrier isn't among them. It then tried 96 changes to the lowest. Another learned potential relaxed 144 more starts. DFT relaxed 5 of the proposed structures.", "known_errors": ["Against 9 binding energies of H, O and small molecules on Ru, Rh and Ir, derived from measurements, the mean absolute error was 0.33 eV (29% of the mean size) in rev-vdW-DF2, 0.49 (43%) in r²SCAN+rVV10, 0.33 (29%) in optB88-vdW and 0.29 (25%) in RPBE. In rev-vdW-DF2, all of them were too strong. RPBE's error is mostly that of NH₃ and two alkanes, which it binds too weakly or not at all. In rev-vdW-DF2, 7 differences between them of over 0.2 eV (0.61 on average) were 25% off, and 100% had the right sign. So rev-vdW-DF2 missed our pass mark (0.2 eV and 25%, with differences under 50% off and 85% right in sign). Trends between faces are barely tested. No measured case had a halogen, a precursor or a large ligand, or was on Mo or a compound.", "A random 75 early fragments were searched again, about three times as hard and from another seed. In rev-vdW-DF2 that found a state over 0.1 eV lower (3% of a mean formation energy) in 6 of them, by at most 0.8 eV. The larger ones among them had had about 50 to 65 starts on PET-MAD, where later ones have 112."], "adsorption_energy_eV": {"reaction": "SiF4(g) → SiF4*", "rev-vdW-DF2": -0.21, "r²SCAN+rVV10": -0.25, "optB88-vdW": -0.28, "RPBE": 0.08, "range": "0.36 eV, 176% of their mean size (0.07 eV without RPBE)", "signs": "differ, but only by RPBE's"}, "formation_energy_eV": {"reaction": "4 HF(g) + SiH4(g) → SiF4* + 4 H2(g)", "rev-vdW-DF2": -5.36, "r²SCAN+rVV10": -5.78, "optB88-vdW": -5.64, "RPBE": -4.55, "range": "1.23 eV, 23% of their mean size (0.42 eV without RPBE)", "signs": "agree"}, "desorption": {"about": "Whole, by detailed balance with an ideal gas, assuming that every collision sticks with no barrier, on 15 sites a nm². It may react sooner. The adsorbate's atoms vibrate harmonically on a rigid slab, with imaginary modes and those under 50 cm⁻¹ raised to that, which understates the entropy of what is loosely bound.", "°C": [200, 300, 400], "rev-vdW-DF2_zero_point_change_on_adsorbing_eV": 0.01, "free_energy_of_adsorption_at_10_Pa_eV": {"rev-vdW-DF2": [0.86, 1.07, 1.28], "r²SCAN+rVV10": [0.82, 1.03, 1.24], "optB88-vdW": [0.79, 1.0, 1.2]}, "log10_rate_constant_per_s": {"rev-vdW-DF2": [13.1, 13.3, 13.4], "r²SCAN+rVV10": [12.7, 12.9, 13.1], "optB88-vdW": [12.3, 12.6, 12.8], "range": [0.8, 0.7, 0.6]}, "unbound_at_this_structure_or_too_weakly_bound_for_a_rate_in": ["RPBE"]}, "in_rev-vdW-DF2": {"bonded": "no bond to the slab", "bonds_to_the_slab_Å": "none, and the nearest contact is 3.48 Å", "own_bonds_Å": {"F1–Si2": 1.58, "Si2–F3": 1.57, "Si2–F4": 1.57, "Si2–F5": 1.57}, "bader_charge_e": -0.08, "bader_charges_e": {"F1": -0.86, "Si2": 3.31, "F3": -0.83, "F4": -0.85, "F5": -0.85}, "work_function_eV": {"clean": 4.95, "with_it": 4.97}, "largest_move_of_a_slab_atom_Å": 0.03, "wavenumbers_cm-1": "10 17 21 31 44 45 248 249 349 362 365 748 964 977 980", "structure_Å": "F1 0.00 0.00 2.42; Si2 1.16 -0.70 3.24; F3 0.87 -0.51 4.77; F4 1.19 -2.24 2.92; F5 2.54 -0.03 2.89"}, "run_times": ["a search for a fragment's poses with the learned potential PET-MAD (59 atoms): 253 s on 16 vCPUs (AMD EPYC).", "relaxations with a learned potential, and not DFT (59 atoms): 16 s on one shared H100.", "rev-vdW-DF2 relaxation of a slab, 6 runs (54 to 59 atoms): 18 to 174 s each on 16 vCPUs (AMD EPYC, Intel Xeon).", "rev-vdW-DF2 single point on a slab, with a search for lower electronic states, 3 runs (54 to 59 atoms): 10 to 330 s each on 16 vCPUs (AMD EPYC, Intel Xeon).", "r²SCAN+rVV10 single point on a slab, with a search for lower electronic states, 2 runs (54 to 59 atoms): 220 to 227 s each on 16 vCPUs (Intel Xeon).", "optB88-vdW single point on a slab, with a search for lower electronic states, 2 runs (54 to 59 atoms): 37 to 75 s each on 16 vCPUs (AMD EPYC, Intel Xeon).", "RPBE single point on a slab, with a search for lower electronic states, 2 runs (54 to 59 atoms): 32 to 42 s each on 16 vCPUs (AMD EPYC, Intel Xeon).", "rev-vdW-DF2 force constants of an adsorbate by finite differences in the DFT code (59 atoms): 270 s on 16 vCPUs (AMD EPYC)."]}